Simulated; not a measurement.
{"formula": "CsLiZrCl6", "space_group": "P-31c", "property": "refractive index and optical absorption", "method": {"name": "r²SCAN+rVV10 by independent particles, moved to HSE06's gap, without excitons, local fields, phonons or spin–orbit coupling", "program": "dft", "known_error": "In our tests on 54 crystals with direct gaps over 1.2 eV, it missed the refractive index measured below the gap by 3% on average, while Abbe numbers were about a quarter too high, and absorption near the edge was often only half the measured."}, "notes": ["The onsets rest on HSE06's gap, which is too narrow in such halides, and leave out excitons, which lower a real edge and so take back part of that error. In our tests on five, that gap lay from 1.5 eV under the measured edge of absorption to 0.3 above it.", "The remaining notes are on the crystal's structure and ground state.", "The gap of a halide in r²SCAN+rVV10 is typically 25 to 35% too narrow, by our tests."], "values": {"refractive_index_at_long_wavelengths": 1.7, "electronic_permittivity": 2.88, "refractive_index_at_589_nm": 1.73, "birefringence_at_long_wavelengths": 0.005, "birefringence_at_589_nm": 0.004, "abbe_number": 29, "onset_of_direct_absorption_at_1_per_μm_eV": 5.15, "onset_above_band_gap_eV": 0.03, "onset_of_direct_absorption_at_10_per_μm_eV": 5.24, "direct_absorption_at_589_nm_per_μm": 0, "efficiency_of_an_ideal_solar_cell_0.5_μm_thick_by_direct_absorption_percent": 0.0}, "structure": {"cell": {"a": 6.507, "c": 15.472}, "sites": [["Cs", "2b", 0, 0, 0], ["Li", "2c", "1/3", "2/3", 0.25], ["Zr", "2d", "2/3", "1/3", 0.25], ["Cl", "12i", 0.0082, 0.3736, 0.6574]], "relaxed_in": "r²SCAN+rVV10", "starting_structure": "a calculated one from the Alexandria database"}, "ground_state": {"method": "r²SCAN+rVV10", "program": "dft", "energy_above_hull_meV_per_atom": 47, "magnetic_order": "none"}, "notes_on_the_results": {"notes": ["Every transition is moved up by 0.92 eV, which makes the least direct gap 5.13 eV, as in HSE06. That is also its band gap, to within 0.02 eV.", "The transition across r²SCAN+rVV10's least direct gap, at M, is weak: its Kane energy 2|p|²/m is 0.09 eV, as a mean over polarisations (0.13 across c and 0.00 along c). The first transition at that point whose mean Kane energy is 1 eV or more lies 0.45 eV higher.", "The polarisations' onsets lie close together: their spread, from where one reaches 1 per μm to where all do, is 0.08 eV.", "Up to 12 eV, the mean ε₂, smoothed by 0.1 eV, has peaks of 5.5 at 5.8 eV, 3.0 at 7.9 eV, 2.9 at 8.9 eV and 2.7 at 10.4 eV."]}, "run_times": {"this_property": ["HSE06 single point with band energies (18 atoms, 12 k-points, bands at 2 k-points): 27 s on 16 vCPUs (Intel Xeon).", "r²SCAN+rVV10 single point with independent-particle optics (18 atoms, 48 k-points, 175 bands, k·p interpolation between the k-points): 96 s on 4 vCPUs (Intel Xeon).", "r²SCAN+rVV10 single point with independent-particle optics (18 atoms, 48 k-points, 1 k-point for the optics, 57 empty bands): 64 s on 4 vCPUs (Intel Xeon).", "Together these used 18 vCPU-minutes."]}}